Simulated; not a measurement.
{"formula": "Ca5Pd6Ge6", "space_group": "Im-3m", "property": "relaxed structure and formation energy", "method": {"name": "r²SCAN", "program": "dft", "known_error": "On alloys and other crystals with few anions or none in our tests, it missed measured formation enthalpies by 0.05 eV per atom and volumes by 1.5% on average. Its competing phases and elements may have used one too. Put on one zero, their energies agreed within 0.13 meV per atom in nine of ten, but about one magnetic run in fifty ended in another state."}, "notes": ["A learned potential took the relaxation's first steps, and DFT finished it. No distortion of lower symmetry was looked for, except any that an order of spins or orbitals brings, so the crystal may be unstable against one.", "The hull is built from a list of measured and predicted phases of these elements, in the same method. Most of those were relaxed by a learned potential and then loosely by DFT, which in a few left the potential's cell as it was.", "In our tests the cohesive energies of 22 transition metals missed by 0.4 eV per atom on average, and a compound carries its elements' errors in proportion.", "The states at the Fermi level are averaged over about 0.1 eV.", "A label such as Ca1 counts that element's sites, in the structure's order.", "Our list of phases has no other structure of this formula, so none was compared."], "structure": {"cell": {"a": 8.776}, "sites": [["Ca", "2a", 0, 0, 0], ["Ca", "8c", 0.25, 0.25, 0.25], ["Pd", "12d", 0.25, 0, 0.5], ["Ge", "12e", 0.3482, 0, 0]], "relaxed_in": "r²SCAN", "before_relaxation": {"source": "a measured one from the Crystallography Open Database", "space_group": "Im-3m", "cell": {"a": 8.776}, "sites": [["Ca", "2a", 0, 0, 0], ["Ca", "8c", 0.25, 0.25, 0.25], ["Pd", "12d", 0.25, 0, 0.5], ["Ge", "12e", 0.3488, 0, 0]]}}, "values": {"formation_energy_eV_per_atom": -0.825, "energy_above_hull_meV_per_atom": 0, "cohesive_energy_eV_per_atom": 4.25, "band_gap_eV": 0.0, "states_at_fermi_level_per_eV_per_atom": 0.3, "unenhanced_sommerfeld_coefficient_mJ_per_K2_per_mol_of_atoms": 0.71, "density_g_per_cm3": 6.26, "volume_Å3_per_atom": 19.88, "magnetic_order": "none", "dimensions_of_bonding": 3, "is_polar": false, "nearest_neighbours_Å": {"Pd–Ge": 2.57, "Ca–Ge": 3.06, "Ca–Pd": 3.1}, "neighbours": {"Ca1": "6 Ge at 3.06 Å and 8 Ca at 3.80 Å", "Ca2": "6 Pd at 3.10 Å, 6 Ge at 3.22 Å and 2 Ca at 3.80 Å", "Pd": "4 Ge at 2.57 Å, 4 Ca at 3.10 Å and 4 Pd at 3.10 Å", "Ge": "4 Pd at 2.57 Å, 1 Ge at 2.66 Å and 5 Ca (1 at 3.06 and 4 at 3.22 Å)"}, "lowest_mixture_of_other_formulas": [{"formula": "CaPdGe", "space_group": "Imm2", "share_of_atoms": 0.706, "formation_energy_eV_per_atom": -0.832, "structure_is_from": "OQMD"}, {"formula": "CaPd2Ge2", "space_group": "I4/mmm", "share_of_atoms": 0.294, "formation_energy_eV_per_atom": -0.729, "structure_is_from": "the Materials Project"}], "energy_above_that_mixture_meV_per_atom": -23}, "measured": ["Measured at 293 K: a = 8.776 Å (Doverbratt et al., Inorganic Chemistry, 2015; COD 4344105). The relaxed volume is the same. In the measured cell, the relaxed fractional coordinates put every atom within 0.01 Å of its measured place.", "Measured: volume 19.88 Å³/atom (293 K, diffraction)."], "notes_on_the_results": {"notes": ["The formation energy is relative to fcc Ca, fcc Pd (ferromagnetic in r²SCAN, unlike the real metal; the moments lower it by about 10 meV per atom) and diamond Ge.", "The relaxed crystal is itself among the listed phases, one from the Materials Project, and the Materials Project or the COD lists a sample in its space group.", "No lower state came from starting with parallel spins."]}, "run_times": {"relaxation_and_ground_state": ["r²SCAN single point, 5 runs (17 atoms): from 11 s (5×5×5 k-mesh, light settings) to 18 s (7×7×7 k-mesh) on 4 vCPUs (AMD EPYC), summing to 71 s.", "r²SCAN relaxation (17 atoms, 5×5×5 k-mesh, 4 steps): 8 s on 16 vCPUs (AMD EPYC).", "r²SCAN single point with band energies (17 atoms, 6×6×6 k-mesh, bands at 47 k-points): 13 s on 16 vCPUs (AMD EPYC).", "Together these used 10 vCPU-minutes."]}}